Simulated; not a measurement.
{"formula": "La2Au3Zn4Al", "space_group": "P-4m2", "property": "orbital make-up of the electronic states", "method": {"name": "r²SCAN, with Löwdin's projections of the states", "program": "our DFT code", "known_error": "In our tests on 61 crystals, our DFT code and VASP agreed within 0.05 eV on a centre and 1 point on a share nine times in ten, but another choice of orbitals often changes a share by 10 to 60% of itself, and typically moves a centre by 0.1 eV, or by 0.3 for an early metal's d and 0.7 for a metal's p."}, "notes": ["Our DFT code projects the states on free atoms' orbitals, made orthogonal by Löwdin's method, and our own script averages over energy, so counts and shares are approximate.", "A shell's centre is the mean energy of the middle 80% of its filled states, over all its element's atoms, and its marks are the means around their 10% and 90% points. Its count includes its share of the bonds, so a formally empty shell has one too.", "In our tests against measurement (in arXiv:1505.05245 and arXiv:2007.11150), r²SCAN put the d states of Zn and Cd 1.6 to 3.2 eV too high.", "Energies are from the Fermi level, and states are counted down to −12 eV, or −17 for La 5d, Zn 3d and Al 3p. A shell may have gaps between its marks, so its centre is a mean and needn't be a level. Weight in a distant band can pull a mark far out, and the centre too.", "Densities of states are of both spins, and are converged to about 5%, except beside narrow peaks and in dips. Those at the Fermi level are averaged over about 0.1 eV, so beside a steep edge they take in its tail.", "The d shell of La is wide enough to take in part of the neighbours' states, so its weight in the filled states and at the Fermi level can be too high.", "The f shell of La is empty in the free atom, so its count is mixed in from other states, and its weight in the filled states and at the Fermi level depends much on the projection.", "These states are calculated without spin–orbit coupling, which would split Au 5d."], "caution": "Some of these results are doubtful; see the notes after them.", "values": {"filled_shells": {"La 5d": {"electrons_per_atom": 2.4, "centre_eV": -2.38, "lower_mark_eV": -6.4, "upper_mark_eV": -0.2}, "La 4f": {"electrons_per_atom": 0.2, "centre_eV": -1.81, "lower_mark_eV": -5.5, "upper_mark_eV": -0.1}, "Au 5d": {"electrons_per_atom": 9.7, "centre_eV": -5.01, "lower_mark_eV": -6.5, "upper_mark_eV": -4.0}, "Zn 3d": {"electrons_per_atom": 10.0, "centre_eV": -7.48, "lower_mark_eV": -7.7, "upper_mark_eV": -6.7}, "Al 3p": {"electrons_per_atom": 2.9, "centre_eV": -2.72, "lower_mark_eV": -6.9, "upper_mark_eV": -0.4}}, "states_at_the_fermi_level_per_eV_per_atom": 0.6, "mean_states_per_eV_per_atom_in_ranges_from_the_fermi_level": {"−1.5 to 0 eV": 0.45, "−0.3 to 0 eV": 0.58, "0 to 0.3 eV": 0.61, "0 to 1.5 eV": 0.47}, "shares_at_the_fermi_level_percent": {"La 5d": 39, "Al 3p": 10, "Au 5d": 4, "La 4f": 4, "Zn 3d": 1, "the rest": 41}, "states_at_the_fermi_level_per_eV_per_atom_of_its_element": {"La 5d": 1.19, "La 4f": 0.13, "Au 5d": 0.088, "Zn 3d": 0.01, "Al 3p": 0.6}}, "structure": {"cell": {"a": 4.269, "c": 11.213}, "sites": [["La", "2g", 0, 0.5, 0.2494], ["Au", "1a", 0, 0, 0], ["Au", "2g", 0, 0.5, 0.6367], ["Zn", "1c", 0.5, 0.5, 0.5], ["Zn", "1d", 0, 0, 0.5], ["Zn", "2g", 0, 0.5, 0.8675], ["Al", "1b", 0.5, 0.5, 0]], "relaxed_in": "r²SCAN", "starting_structure": "a calculated one from the Alexandria database"}, "ground_state": {"method": "r²SCAN", "program": "our DFT code", "energy_above_hull_meV_per_atom": 35, "magnetic_order": "none"}, "notes_on_the_results": {"notes": ["Within 1.5 eV of the Fermi level the density of states, per eV and atom and averaged over about 0.1 eV, is highest (0.66) at +0.35 eV. It stays above half of that from −1.73 to +1.08 eV, which reaches beyond those 1.5 eV. Within 1.5 eV of the Fermi level it is lowest (0.27) at +1.25 eV.", "The rest of the states lies in shells that aren't named, such as most elements' outer s, or in no orbital, as between the atoms. At the Fermi level it is so large that the named shells are a poor description. Most metals' empty p shells aren't projected on, so their neighbours' counts and shares take in part of that weight."]}, "run_times": {"this_property": ["Our DFT code, r²SCAN single point with density of states (10 atoms, 256 k-points, 1,350-point k-mesh for the density of states): 29 s on 16 vCPUs (AMD EPYC)."]}}